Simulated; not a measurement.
{"material": "amorphous Zn₆₉In₃₁ oxide", "family": "amorphous oxide semiconductors", "design": {"base": "Zn", "second": "In", "second_percent": 31, "third": null, "third_percent": 0, "fourth": null, "fourth_percent": 0}, "nominal_atomic_percent": {"In": 14.39, "O": 53.6, "Zn": 32.02}, "method": "The learned potential PET-MAD-S 1.6 cooled 6 melts of about 98 atoms (starting temperature 2800 to 2900 K) at 61 to 65 K/ps, with its pressure corrected to DFT's, to 45% of their starting temperature, and then to 300 K in a few ps. r²SCAN+rVV10 then relaxed each glass's atoms and volume at 0 K. Springs kept the hot anions from pairing. So fast a quench leaves more disorder than a real glass has, and the composition may really crystallise or unmix. VASP then calculated the cells in r²SCAN+rVV10 at one k-point, without spin. A cell counts as relaxed if no force is over 0.15 eV/Å. A learned potential proposes how the ions follow a strain or a field, and directions in which it slides are pinned. That can leave one cell's modulus a fifth too high. The moduli are Voigt's averages, an upper bound. Neighbours are counted within 1.32 times the cation's usual distance to its three nearest anions, and their means are over the cations. The mean bond length averages each kind of bond's median. The formation energy is from the elements' crystals and molecules, whose runs had their own cutoff and k-meshes, with no correction. The electrons' responses are plain r²SCAN's. ε∞ is from our DFT code, by perturbation theory on a 3×3×3 mesh, with the cells as VASP had relaxed them. The ions' part of κ is VASP's, with Born charges from a finite field at one k-point. The spectrum is VASP's, of independent electrons on a 3×3×3 mesh, with the empty bands raised by HSE06's shift. Tauc's line is fitted where α is 30,000 to 200,000 per cm, and no gap is given where it ends well below the cells' lowest transitions. The index is at 633 nm, from our DFT code's ε∞, with that spectrum's dispersion.", "check_against_measurements": {"summary": "Against measurements on dense films and bulk glasses of oxides and oxynitrides, this method's mean error, and its root-mean-square error in a change, were: density 1% low and 5% (45 cases); Young's modulus 18% low and 21% (29 cases); index 1% high and 3% (34 cases); dielectric constant κ 3% low and 37% (76 cases); Tauc gap 13% low and 23% (31 cases, and 1 with no value). Over amorphous materials of all sorts, they were 1% high and 2% for 50 bond lengths, and 1% high and 13% for 53 coordination numbers. No formation energy or thermal conductivity was compared. Those cases had ε∞ from VASP's finite field at one k-point, so the index and κ with our DFT code's ε∞ haven't been compared with measurements.", "properties": {"density": {"bar": "met", "least_change_taken_as_resolved": "12%"}, "Young's modulus": {"bar": "missed, with an error in a change of 21% (23% among films), against a bar of 11% and 64% for predicting no change", "least_change_taken_as_resolved": "26%"}, "refractive index": {"bar": "missed, with an error in a change of 4.1% among films, against a bar of 3.5% and 19% for predicting no change", "least_change_taken_as_resolved": "7%"}, "dielectric constant κ": {"bar": "missed, with an error in a change of 37% (45% among films), against a bar of 15% and 90% for predicting no change", "least_change_taken_as_resolved": "57%"}, "mean bond length": {"bar": "missed, with an error in a change of 2.7% among films, against a bar of 2% and 22% for predicting no change", "least_change_taken_as_resolved": "4%"}, "mean coordination number": {"bar": "missed, with an error in a change of 13% (15% among films), against a bar of 10% and 69% for predicting no change", "least_change_taken_as_resolved": "17%"}}}, "density_g_per_cm3": {"mean": 6.098, "standard_error": 0.035, "cells": 6}, "youngs_modulus_gpa": {"mean": 97.594, "standard_error": 3.241, "cells": 6}, "refractive_index": {"mean": 2.241, "standard_error": 0.013, "cells": 4}, "static_dielectric_constant": {"mean": 13.206, "standard_error": 0.227, "cells": 4}, "mean_coordination": {"mean": 4.562, "standard_error": 0.02, "cells": 6}, "mean_bond_length_angstrom": {"mean": 2.049, "standard_error": 0.002, "cells": 6}, "formation_energy_ev_per_atom": {"mean": -1.614, "standard_error": 0.006, "cells": 6}, "reuss_lower_bound_on_youngs_modulus_gpa": 83.498, "neighbours": {"In": {"O": {"number": 5.405, "median_distance_angstrom": 2.155}}, "O": {"In": {"number": 1.446, "median_distance_angstrom": 2.155}, "Zn": {"number": 2.506, "median_distance_angstrom": 1.988}}, "Zn": {"O": {"number": 4.186, "median_distance_angstrom": 1.988}}}, "notes_on_the_results": {"remarks": ["HSE06's highest filled and lowest empty levels at Γ, which may be a defect's, lie 2.13, 2.09, 1.82, 1.90 eV apart in the cells. It puts the six levels on each side of the gap 1.21 eV further apart, on average, than r²SCAN does.", "No Tauc gap is given, since the fitted line ends below the cells' lowest transitions.", "The cells' own indices are 2.211, 2.241, 2.273, 2.240, and those cells' mean density is 6.091 g/cm³.", "These cells' mean spectrum absorbs at the index's wavelength (α is about 3,000 cm⁻¹), so that figure is the real part."]}, "run_times": ["r²SCAN response to a field in our DFT code, 4 runs (97 to 99 atoms): 28 to 33 s each on one H100."]}